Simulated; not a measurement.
{"formula": "BiSiTe3", "space_group": "R-3", "property": "point defect", "of": {"defect": "Se on Te's site"}, "method": {"name": "HSE06 supercell at one k-point, with the atoms held where r²SCAN+rVV10 left them after a search in PBEsol, and corrected for its size", "program": "VASP 6.6.1, with our DFT code for the band gap and the permittivities, and pydefect 0.10.1 for the correction"}, "notes": ["Charges from +2 to −2 were calculated, in a supercell of 50 atoms whose images lie 11.1 Å apart. There, at one mean-value k-point, away from Γ, VASP relaxed 15 defect structures with PBEsol, and then, with r²SCAN+rVV10, the best at each charge that the defect held. A relaxation stops, often at its first step in the second functional, once it is predicted to gain under 4 meV more in the first or 8 meV in the second, and that gain is counted. One that runs out of steps may have up to 50 meV left. The size correction (after Kumagai and Oba) uses a static permittivity of 10 to 33 by axis.", "An electron that might trap itself beside it wasn't sought. Only the nearest neighbours are listed, so longer bonds may be left out.", "The remaining notes are on the crystal's structure and ground state.", "The ground state's two gaps alone don't show whether spin–orbit coupling has inverted the bands.", "Without spin–orbit coupling, the gap in r²SCAN+rVV10 of a compound of Pb, Bi or Po can be far wider than the real one, as it is in PbTe and Bi₂Te₃.", "With spin–orbit coupling a gap in r²SCAN+rVV10 is usually too narrow, unless the bands are inverted, so it needn't be nearer the real one than the gap without."], "values": {"host_band_gap_eV": 1.24, "stable_charges": [0], "transition_levels": []}, "structure": {"cell": {"a": 7.302, "c": 21.84}, "sites": [["Bi", "6c", 0, 0, 0.1671], ["Si", "6c", 0, 0, 0.4471], ["Te", "18f", 0.002, 0.3272, 0.591]], "relaxed_in": "r²SCAN+rVV10", "starting_structure": "a calculated one from the Open Quantum Materials Database"}, "ground_state": {"method": "r²SCAN+rVV10", "program": "our DFT code", "energy_above_hull_meV_per_atom": 0, "magnetic_order": "none"}, "notes_on_the_results": {"notes": ["VASP then ran HSE06 on one of the defect's structures and on the perfect cell, with the atoms held. Those are the states that were stable in r²SCAN or might become so, and the hybrid hasn't tested any other charge. The valence-band top is the perfect cell's highest level, moved by r²SCAN's step from its k-point to the true top, and the gap of 1.2 eV is HSE06's by our DFT code. These values leave out spin–orbit coupling, which narrows the ground state's gap by 0.73 eV.", "The defect is neutral at every Fermi level, with no level found in the gap. No positive state was found to be stable in the gap. No negative state was found to be stable in the gap.", "Counting from the valence-band top, the study from r²SCAN+rVV10's energies, in the same gap, has no level in the gap.", "At a charge of 0, it has 1 Si at 2.30 Å, where Te had 1 Si at 2.52 Å."], "on_the_method": {"known_error": "This sort of defect wasn't checked systematically, but donors' levels deeper than 0.1 eV were 0.3 eV from measured ones on average, and anion vacancies' 0.5 eV."}}, "run_times": {"this_property": ["Our DFT code, r²SCAN single point, 2 runs (10 atoms): 7 s (32 k-points) and 12 s (5×5×5 k-mesh) on 4 vCPUs (AMD EPYC).", "Our DFT code, r²SCAN single point with band energies, 3 runs (10 atoms): from 7 s (32 k-points, bands at 4 k-points) to 21 s (32 k-points, bands at 51 k-points) on 4 vCPUs (AMD EPYC), summing to 38 s.", "Our DFT code, HSE06 single point with band energies (10 atoms, 4×4×4 k-mesh, bands at 2 k-points): 1.7 min on 16 vCPUs (AMD EPYC).", "Our DFT code, r²SCAN DFPT Γ-point phonons, permittivity and Born charges with their ground state (10 atoms, 81 k-points, further k-points of its own for the field's response): 97 s on 16 vCPUs (AMD EPYC).", "pydefect, finite-size charge corrections, 13 runs: 2 to 3 s each on 4 vCPUs (AMD EPYC), summing to 28 s.", "Its runs, timed or not, include those on the perfect crystal, and the semilocal search for the defect's structures."]}}